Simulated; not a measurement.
{"formula": "Sr3Ce2ThBi6", "space_group": "C2/m", "property": "magnetic ordering temperature, exchange couplings and magnons", "method": {"name": "r²SCAN linear response, with a classical Monte Carlo", "program": "The DFT code and UppASD 6.0.2"}, "notes": ["The spins are turned slightly, with all the electrons free to relax, and the energy is mapped on E = −Σ J e·e over pairs of unit vectors, so a positive J favours parallel spins.", "The response is on a k-mesh of 216 points, with 132 empty bands and a smearing of 0.1 eV.", "The Curie–Weiss temperature is much rougher than an ordering temperature, and can have the wrong sign where couplings compete.", "The remaining notes are on the crystal's structure and ground state.", "r²SCAN leaves the 4f electron of trivalent Ce at the Fermi level, which can make an insulator a metal. A partly filled 4f shell has several states in r²SCAN, and a calculation can end in one that is up to 0.1 eV per atom above the lowest."], "caution": "Some of these results are doubtful; see the notes after them.", "structure": {"cell": {"a": 8.156, "b": 14.115, "c": 8.042, "beta": 109.69}, "sites": [["Sr", "2a", 0, 0, 0], ["Sr", "4g", 0, 0.3333, 0], ["Ce", "4h", 0, 0.1667, 0.5], ["Th", "2d", 0, 0.5, 0.5], ["Bi", "4i", 0.2415, 0, 0.7293], ["Bi", "8j", 0.2438, 0.3326, 0.7287]], "relaxed_in": "r²SCAN+rVV10", "starting_structure": "a calculated one from the Alexandria database"}, "values": {"neel_temperature_K": null}, "ground_state": {"method": "r²SCAN+rVV10", "program": "dft", "energy_above_hull_meV_per_atom": 45, "magnetic_order": "antiferromagnetic"}, "notes_on_the_results": {"notes": ["Because of the f moments of Ce, none of the figures below is given as a value.", "In this calculation it is a metal. Its spins are Ce 0.71 μB, within atomic spheres. Spin–orbit coupling is left out, and the functional describes the f moments of Ce badly, so what follows may be far from the truth.", "The chief couplings in meV, each with the first atom's number of such neighbours and how their spins lie: Ce–Ce −3.72 (3 at 4.71 Å, opposed), +0.87 (4 at 8.04 Å, half opposed), +0.29 (6 at 8.15 Å, parallel), −0.88 (2 at 9.32 Å, opposed), −0.50 (2 at 9.32 Å, parallel), −0.56 (3 at 9.41 Å, opposed), −0.47 (2 at 10.44 Å, opposed), −0.28 (6 at 10.44 Å, 33% opposed).", "All of one atom's couplings add up to: Ce +14.4 meV. In such a sum each counts as positive where it favours this order. The model fades them out between 7 and 14 Å, and each sum is of the faded ones, though the chief couplings are given whole. In the model, parallel spins lie 13 meV per spin above this order, with the structure held.", "Cooled in UppASD, the model ends in a spiral or canted state, 0.15 meV per spin below this order. That gain is 2.0% of the cooled state's energy. In that state the Ce–Ce pairs at 8.04 Å that are opposed in this order have a mean cosine of −0.17, and the Ce–Ce pairs at 8.04 Å that are parallel in this order have a mean cosine of +0.42.", "In a classical Monte Carlo (UppASD) the cooled state orders at 32 K, against 56 K in mean field. That state isn't the collinear order that was calculated. Couplings from small turns may not hold so far from the calculated order, so they suggest only that turning some spins would lower it. Moments this small change their size as they turn, which the model leaves out, so the temperatures may be wrong by a factor of two or more. The Curie–Weiss temperature is −43 K.", "The remaining notes are on the crystal's structure and ground state.", "Only some starts reach its moments, and DFT often gives such a metal moments that the real one lacks, so this one's may not be real.", "Spin–orbit coupling takes the ground state's density of states at the Fermi level from 0.27 to 0.38 per eV per atom."]}, "run_times": {"this_property": ["r²SCAN single point (12 atoms, 36 k-points, spin-polarised, light settings): 52 s on 4 vCPUs (Intel Xeon).", "r²SCAN single point with exchange couplings (12 atoms, 6×6×6 k-mesh, spin-polarised): 37 min on 32 vCPUs (Intel Xeon).", "UppASD, classical Heisenberg Monte Carlo temperature scan with the model's ground state (2 spins and 46 couplings per cell, supercells of some thousands of spins): 2.3 min on 16 vCPUs (Intel Xeon).", "Together these used 20 vCPU-hours."]}}